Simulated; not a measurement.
{"formula": "Cu4AuSi", "space_group": "Imma", "property": "relaxed structure and formation energy", "method": {"name": "r²SCAN", "program": "dft", "known_error": "On alloys and other crystals with few anions or none in our tests, it missed measured formation enthalpies by 0.05 eV per atom and volumes by 1.5% on average. Its competing phases and elements may have used any of our builds. Put on one zero, their energies agreed within 0.13 meV per atom in nine of ten, but about one magnetic run in fifty ended in another state."}, "notes": ["A learned potential took the relaxation's first steps, and DFT finished it. No distortion of lower symmetry was looked for, except any that an order of spins or orbitals brings, so the crystal may be unstable against one.", "The values with spin–orbit coupling rest on a further run, with no atom moved. All the others leave it out.", "The hull is built from a list of measured and predicted phases of these elements, in the same method. Most of those were relaxed by a learned potential and then loosely by DFT, which in a few left the potential's cell as it was.", "In our tests the cohesive energies of 22 transition metals missed by 0.4 eV per atom on average, and a compound carries its elements' errors in proportion.", "The states at the Fermi level are averaged over about 0.1 eV.", "A label such as Cu1 counts that element's sites, in the structure's order.", "The formation energy is relative to fcc Cu, fcc Au and diamond Si.", "Our list of phases has no other structure of this formula, so none was compared."], "structure": {"cell": {"a": 4.363, "b": 15.892, "c": 4.433}, "sites": [["Cu", "8h", 0, 0.0784, 0.4695], ["Cu", "8h", 0, 0.155, 0.9656], ["Au", "4e", 0, 0.25, 0.4734], ["Si", "4a", 0, 0, 0]], "relaxed_in": "r²SCAN", "before_relaxation": {"source": "a calculated one from the Alexandria database", "space_group": "Imma", "cell": {"a": 4.427, "b": 16.092, "c": 4.474}, "sites": [["Cu", "8h", 0, 0.0779, 0.4733], ["Cu", "8h", 0, 0.1551, 0.9697], ["Au", "4e", 0, 0.25, 0.4763], ["Si", "4a", 0, 0, 0]]}}, "values": {"formation_energy_eV_per_atom": 0.015, "energy_above_hull_meV_per_atom": 86, "cohesive_energy_eV_per_atom": 3.93, "band_gap_eV": 0.0, "states_at_fermi_level_per_eV_per_atom": 0.3, "unenhanced_sommerfeld_coefficient_mJ_per_K2_per_mol_of_atoms": 0.7, "density_g_per_cm3": 10.36, "volume_Å3_per_atom": 12.81, "magnetic_order": "none", "formation_energy_with_spin_orbit_eV_per_atom": 0.009, "band_gap_with_spin_orbit_eV": 0.0, "states_at_fermi_level_with_spin_orbit_per_eV_per_atom": 0.3, "dimensions_of_bonding": 3, "is_polar": false, "nearest_neighbours_Å": {"Cu–Si": 2.43, "Cu–Au": 2.65}, "neighbours": {"Cu1": "4 Si (1 at 2.43, 2 at 2.52 and 1 at 2.66 Å), 7 Cu (4 at 2.51, 1 at 2.54 and 2 at 2.92 Å) and 1 Au at 2.73 Å", "Cu2": "1 Si at 2.47 Å, 7 Cu (4 at 2.51 to 2.54 and 3 at 2.90 to 3.02 Å) and 4 Au (1 at 2.65, 2 at 2.67 and 1 at 2.71 Å)", "Au": "10 Cu at 2.65 to 2.73 Å and 2 Au at 2.95 Å", "Si": "10 Cu at 2.43 to 2.66 Å"}, "shortest_distances_of_other_pairs_Å": {"Si–Si": 3.11}, "lowest_mixture_of_other_formulas": [{"formula": "Cu4Si", "space_group": "P2_13", "share_of_atoms": 0.764, "formation_energy_eV_per_atom": -0.081, "structure_is_from": "our own calculations"}, {"formula": "CuAu2", "space_group": "I4/mmm", "share_of_atoms": 0.167, "formation_energy_eV_per_atom": -0.046, "structure_is_from": "Alexandria"}, {"formula": "Au4Si", "space_group": "I-42m", "share_of_atoms": 0.069, "formation_energy_eV_per_atom": -0.019, "structure_is_from": "OQMD"}], "energy_above_that_mixture_meV_per_atom": 86}, "notes_on_the_results": {"notes": ["No lower state came from starting with parallel spins."]}, "run_times": {"relaxation_and_ground_state": ["The learned potential PET-MAD, first guess at the structure, which DFT may not use (12 atoms): 16 s on 4 vCPUs (AMD EPYC).", "r²SCAN single point, 5 runs (12 atoms): from 13 s (240 k-points, light settings) to 32 s (240 k-points, spin-polarised, light settings) on 4 vCPUs (Intel Xeon), summing to 2.1 min.", "r²SCAN relaxation, 2 runs (12 atoms, 7 steps): 27 s (243 k-points) and 41 s (576 k-points) on 16 vCPUs (Intel Xeon).", "r²SCAN single point with band energies (12 atoms, 320 k-points, bands at 296 k-points): 11 s on 16 vCPUs (AMD EPYC).", "r²SCAN single point with density of states (12 atoms, 147 k-points, 1,176-point k-mesh for the density of states): 26 s on 16 vCPUs (Intel Xeon).", "r²SCAN+SOC single point with density of states (12 atoms, 147 k-points, 1,176-point k-mesh for the density of states): 50 s on 16 vCPUs (Intel Xeon).", "Together these used 51 vCPU-minutes."]}}